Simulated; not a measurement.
{"material": "amorphous SiO₂/largely crystalline HfO₂ with an oxide layer of 75% Tl and 25% Al", "family": "dipole layers between amorphous silica and largely crystalline hafnia", "design": {"dopant": "Al", "codopant": "Tl", "share": 75}, "added_cations_1e14_per_cm2": {"Al": 1.81, "Tl": 5.44}, "method": "Learned potentials made this structure. NEP89 quenched the two films, and PET-MAD relaxed them, and then, with every mass set to 25 u, melted the middle of the stack at 5000 K, held it at 3200 K for 4.5 ps, cooled it to 1400 K in 9 ps and then to 100 K, and relaxed it. r²SCAN at 500 eV (PAW, Γ point, dipole correction) then relaxed it for up to 12 steps, towards 0.12 eV/Å. Atoms tagged 0 stayed where the potentials put them, and those tagged 2 moved as one body. The undoped stacks' and crystalline oxides' values were calculated beforehand in the DFT code, with the same PAW files. A threshold shift is the vacuum step of a blank, which is the same stack with a layer of HfO₂, less this stack's.", "check_against_measurements": "This method missed its check: for six elements, differences between mean shifts were 0.32 V off, where 0.25 was allowed and predicting no change gives 0.44. That supports a large change's direction, and not its size. The other quantities are unchecked. Measured with Al alone, in other stacks: +40 mV for each 10¹⁴/cm² (Suarez-Segovia et al., IEEE Electron Device Letters), and +0.12 V for 0.56 nm of its oxide (Zheng et al., IEEE Transactions on Electron Devices, 2022). No measured shift was compared for Tl.", "limits": "There is no silicon channel, gate metal or fixed charge, and the layer was put at the interface by hand. The potentials have no explicit long-range electrostatics. PET-MAD's energies favour large dipoles more than r²SCAN's do, so it probably exaggerates differences between layers. The slab's free faces can set its gap. The melt's height is fixed by an assumed volume for each oxide, which the added thickness mostly repeats.", "note": "This is one small glass. Its step scatters from glass to glass by 0.6 to 1.2 V, depending on the layer, so only the mean of many is a prediction. A state's shares are as the DFT code divides it among the atoms, and another division would give other shares.", "zero_of_the_shifts": "The blank only adds HfO₂ to HfO₂, which should shift nothing, yet its vacuum step lies 0.26 ± 0.05 V from that of the stack with no layer, for an unknown cause. So the zero of these shifts is unsure by about that much, and those from the blank were mostly more negative than the measured ones.", "threshold_shift_of_all_cells_V": {"mean": -1.077, "standard_error": 0.091, "cells": 123, "mean_from_the_stack_with_no_layer": -0.815}, "r2SCAN": {"vacuum_step_hafnia_less_silica_eV": -0.191, "slab_gap_eV": 3.498, "highest_filled_state_shares": {"O": 0.59, "Si": 0.01, "Hf": 0.03, "Tl": 0.36, "Al": 0.0}, "lowest_empty_state_shares": {"O": 0.36, "Si": 0.01, "Hf": 0.05, "Tl": 0.58, "Al": 0.0}, "threshold_shift_V": -1.436, "largest_force_left_eV_per_angstrom": 0.103, "dopants": {"Al": {"effective_coordination_number": 3.96, "oxygen_bond_angstrom": 1.769, "share_of_its_oxygens_on_Si": 0.12, "share_of_its_oxygens_on_Hf": 0.88}, "Tl": {"effective_coordination_number": 2.91, "oxygen_bond_angstrom": 2.59, "share_of_its_oxygens_on_Si": 0.2, "share_of_its_oxygens_on_Hf": 0.8}}, "Si_O_Si_bridges": 47, "oxygens_on_one_Si": 2, "O_O_bonds": 0}, "structure_from_the_learned_potentials": {"cell_angstrom": [10.5, 10.5, 29.0], "elements": "O O O Si O Si Si Si O O O O O O Si O Si Si O O O O O O Si O Si O O Si Si Si O Si O O O Si Si O O O O O O O O Si O O O Si O Si O O O O O O Si O Si O Si O Si O Si O Si O O O O O O O Hf O O O O O O Hf Hf Hf O Hf O Hf O O Hf O O O O O O O O O O Hf O O Hf O O O O Hf O Hf Hf O O O O Hf O Hf O O Hf O O O Hf Hf O O Hf Hf Hf Hf O Hf Hf O O Hf Tl O Al Tl Al O O O Tl O Tl Tl Tl O", "tags": "10100011111111100111100011000101010111110011101110101110000000100111000011211211212212221111122212121121122211221111222221211221111121222221222111111111111111", "positions_angstrom": [[5.73, 7.859, 11.444], [4.009, 0.845, 5.768], [1.152, 1.573, 12.148], [4.506, 9.771, 5.882], [3.148, 3.468, 6.235], [2.521, 4.906, 6.831], [3.402, 4.995, 9.79], [9.114, 2.967, 9.289], [5.359, 10.465, 12.316], [0.818, 4.136, 12.623], [9.209, 2.457, 12.537], [10.202, 9.484, 12.514], [10.076, 5.974, 10.89], [8.557, 7.38, 12.376], [5.284, 1.586, 12.116], [4.399, 2.02, 8.128], [7.486, 9.611, 6.074], [3.966, 2.036, 9.688], [3.745, 1.775, 12.67], [3.003, 0.864, 10.312], [7.647, 9.753, 11.873], [7.993, 0.663, 5.933], [10.472, 0.589, 6.317], [8.596, 8.468, 5.66], [6.146, 9.439, 11.354], [7.426, 6.189, 10.291], [9.773, 7.464, 6.216], [3.448, 8.718, 5.171], [9.188, 4.302, 8.345], [2.556, 0.87, 11.892], [3.411, 1.947, 6.83], [8.547, 6.033, 11.454], [0.634, 7.739, 5.326], [0.204, 2.867, 11.903], [2.069, 1.305, 7.488], [2.243, 5.743, 10.624], [1.19, 9.162, 14.69], [8.954, 8.84, 11.743], [1.032, 6.725, 11.016], [7.852, 3.019, 10.329], [2.666, 6.396, 6.123], [0.243, 10.16, 8.713], [9.166, 8.666, 10.143], [3.225, 3.424, 10.086], [1.272, 7.431, 12.478], [9.349, 5.873, 6.143], [5.897, 9.841, 9.808], [1.151, 8.97, 13.098], [1.118, 7.919, 9.917], [8.902, 1.745, 8.211], [5.328, 1.976, 10.55], [9.834, 4.478, 6.856], [4.822, 5.531, 10.391], [7.863, 3.145, 11.957], [10.424, 2.906, 10.257], [1.863, 9.152, 7.012], [10.144, 7.732, 7.792], [6.03, 9.548, 5.301], [9.42, 3.087, 6.051], [0.948, 4.583, 7.005], [9.185, 1.55, 6.611], [3.348, 5.159, 8.189], [5.902, 6.721, 10.255], [7.209, 9.273, 7.637], [2.166, 7.961, 5.897], [6.542, 2.466, 12.691], [10.411, 8.626, 9.108], [8.02, 4.745, 12.305], [1.078, 0.036, 7.373], [4.611, 9.432, 7.48], [5.838, 8.989, 8.435], [5.655, 7.423, 8.823], [0.774, 2.46, 18.249], [3.553, 4.021, 16.712], [1.683, 4.282, 23.776], [5.729, 2.545, 18.182], [8.388, 0.902, 19.922], [4.122, 0.773, 23.826], [9.878, 0.872, 18.42], [10.028, 0.471, 16.392], [1.718, 2.536, 21.82], [9.014, 9.539, 18.476], [1.682, 0.782, 23.773], [6.935, 7.777, 23.777], [0.664, 0.671, 20.132], [5.56, 4.276, 22.303], [0.311, 4.279, 22.301], [8.228, 6.025, 23.401], [0.593, 4.322, 20.122], [7.177, 2.519, 19.682], [9.798, 7.956, 16.436], [2.087, 6.032, 19.814], [6.147, 5.789, 18.003], [4.125, 4.275, 23.827], [5.559, 0.774, 22.304], [9.372, 0.778, 23.829], [8.829, 5.94, 18.106], [1.72, 9.527, 21.819], [6.404, 9.859, 17.965], [9.375, 4.277, 23.826], [3.577, 6.29, 18.227], [0.624, 7.833, 20.153], [9.691, 2.53, 22.011], [4.154, 0.732, 16.363], [8.359, 4.2, 19.88], [8.226, 9.525, 23.402], [9.696, 9.53, 22.013], [4.443, 2.525, 22.013], [7.36, 9.574, 19.692], [3.116, 4.161, 19.57], [6.97, 6.028, 21.818], [9.694, 6.028, 22.007], [3.096, 7.755, 20.246], [4.771, 4.384, 18.292], [5.824, 7.742, 20.047], [9.913, 4.193, 18.352], [8.225, 2.527, 23.404], [4.444, 9.524, 22.011], [6.971, 9.522, 21.82], [6.934, 4.279, 23.774], [1.684, 7.776, 23.77], [4.83, 0.564, 18.179], [1.72, 6.024, 21.814], [9.882, 7.702, 18.482], [0.934, 6.184, 18.211], [4.445, 6.025, 22.01], [0.308, 0.781, 22.303], [5.856, 0.748, 20.175], [3.133, 0.921, 19.404], [5.804, 4.307, 20.174], [2.096, 9.51, 19.627], [1.968, 2.492, 19.787], [9.376, 7.775, 23.823], [1.049, 9.366, 17.9], [0.311, 7.776, 22.298], [5.563, 7.774, 22.304], [2.975, 6.024, 23.399], [2.974, 2.527, 23.402], [4.124, 7.774, 23.827], [7.3, 5.944, 19.655], [2.976, 9.524, 23.401], [6.968, 2.526, 21.821], [6.931, 0.776, 23.774], [2.09, 5.37, 16.668], [4.033, 9.042, 15.498], [2.086, 6.176, 14.974], [0.269, 9.388, 16.202], [10.157, 5.567, 14.442], [4.397, 7.693, 19.032], [3.824, 9.207, 18.371], [8.33, 7.686, 19.889], [8.675, 2.539, 17.994], [3.169, 4.802, 13.307], [2.38, 9.855, 12.456], [2.221, 1.977, 15.564], [7.838, 1.316, 15.641], [7.54, 7.092, 15.945], [0.376, 4.354, 16.526]]}, "structure_after_r2SCAN": {"cell_angstrom": [10.5, 10.5, 29.0], "elements": "O O O Si O Si Si Si O O O O O O Si O Si Si O O O O O O Si O Si O O Si Si Si O Si O O O Si Si O O O O O O O O Si O O O Si O Si O O O O O O Si O Si O Si O Si O Si O Si O O O O O O O Hf O O O O O O Hf Hf Hf O Hf O Hf O O Hf O O O O O O O O O O Hf O O Hf O O O O Hf O Hf Hf O O O O Hf O Hf O O Hf O O O Hf Hf O O Hf Hf Hf Hf O Hf Hf O O Hf Tl O Al Tl Al O O O Tl O Tl Tl Tl O", "tags": "10100011111111100111100011000101010111110011101110101110000000100111000011211211212212221111122212121121122211221111222221211221111121222221222111111111111111", "positions_angstrom": [[5.744, 7.82, 11.442], [4.009, 0.845, 5.768], [1.123, 1.42, 12.041], [4.506, 9.771, 5.882], [3.148, 3.468, 6.235], [2.521, 4.906, 6.831], [3.424, 4.942, 9.779], [9.111, 2.961, 9.281], [5.39, 10.415, 12.322], [0.907, 3.999, 12.547], [9.228, 2.396, 12.48], [10.249, 9.355, 12.582], [10.068, 5.903, 10.851], [8.584, 7.3, 12.392], [5.29, 1.529, 12.114], [4.399, 2.02, 8.128], [7.486, 9.611, 6.074], [3.979, 1.984, 9.69], [3.73, 1.685, 12.634], [3.031, 0.781, 10.279], [7.682, 9.682, 11.908], [7.993, 0.663, 5.933], [10.472, 0.589, 6.317], [8.596, 8.468, 5.66], [6.183, 9.393, 11.366], [7.437, 6.166, 10.283], [9.773, 7.464, 6.216], [3.448, 8.718, 5.171], [9.188, 4.302, 8.345], [2.558, 0.762, 11.858], [3.411, 1.947, 6.83], [8.552, 5.975, 11.449], [0.634, 7.739, 5.326], [0.232, 2.762, 11.843], [2.069, 1.305, 7.488], [2.231, 5.662, 10.56], [1.343, 8.76, 14.667], [8.988, 8.765, 11.785], [1.031, 6.635, 10.959], [7.85, 3.002, 10.313], [2.666, 6.396, 6.123], [0.243, 10.16, 8.713], [9.201, 8.641, 10.176], [3.24, 3.373, 10.071], [1.326, 7.29, 12.418], [9.349, 5.873, 6.143], [5.934, 9.816, 9.819], [1.216, 8.795, 13.076], [1.126, 7.866, 9.89], [8.902, 1.745, 8.211], [5.338, 1.919, 10.547], [9.834, 4.478, 6.856], [4.839, 5.497, 10.36], [7.871, 3.095, 11.944], [10.434, 2.858, 10.208], [1.863, 9.152, 7.012], [10.144, 7.732, 7.792], [6.03, 9.548, 5.301], [9.42, 3.087, 6.051], [0.948, 4.583, 7.005], [9.185, 1.55, 6.611], [3.348, 5.159, 8.189], [5.913, 6.696, 10.244], [7.209, 9.273, 7.637], [2.166, 7.961, 5.897], [6.548, 2.42, 12.671], [10.423, 8.617, 9.118], [8.017, 4.691, 12.294], [1.078, 0.036, 7.373], [4.611, 9.432, 7.48], [5.838, 8.989, 8.435], [5.655, 7.423, 8.823], [0.875, 1.681, 18.149], [3.694, 3.327, 16.526], [1.807, 3.484, 23.678], [5.829, 1.741, 18.073], [8.495, 0.125, 19.827], [4.246, -0.025, 23.728], [9.976, 0.091, 18.36], [10.058, -0.256, 16.332], [1.842, 1.738, 21.721], [9.113, 8.752, 18.392], [1.806, -0.016, 23.674], [7.058, 6.979, 23.678], [0.781, -0.106, 20.047], [5.683, 3.478, 22.204], [0.435, 3.481, 22.202], [8.352, 5.227, 23.302], [0.724, 3.53, 20.027], [7.284, 1.746, 19.582], [9.98, 7.227, 16.347], [2.226, 5.231, 19.73], [6.282, 4.977, 17.878], [4.248, 3.477, 23.728], [5.683, -0.024, 22.205], [9.496, -0.02, 23.73], [8.951, 5.169, 18.009], [1.844, 8.729, 21.72], [6.48, 9.003, 17.869], [9.499, 3.479, 23.728], [3.702, 5.506, 18.144], [0.742, 7.062, 20.047], [9.815, 1.732, 21.912], [4.198, -0.033, 16.309], [8.488, 3.419, 19.792], [8.35, 8.727, 23.304], [9.82, 8.732, 21.914], [4.567, 1.727, 21.915], [7.465, 8.782, 19.596], [3.23, 3.349, 19.408], [7.093, 5.23, 21.719], [9.818, 5.23, 21.909], [3.216, 6.958, 20.17], [4.894, 3.583, 18.148], [5.934, 6.931, 19.945], [10.034, 3.421, 18.269], [8.349, 1.729, 23.305], [4.568, 8.726, 21.912], [7.094, 8.724, 21.721], [7.058, 3.481, 23.675], [1.808, 6.978, 23.672], [4.935, -0.238, 18.1], [1.844, 5.226, 21.716], [9.996, 6.922, 18.398], [1.052, 5.404, 18.146], [4.568, 5.227, 21.912], [0.432, -0.017, 22.205], [5.976, -0.05, 20.062], [3.254, 0.137, 19.321], [5.921, 3.516, 20.054], [2.209, 8.728, 19.558], [2.078, 1.697, 19.69], [9.5, 6.977, 23.724], [1.149, 8.686, 17.83], [0.435, 6.978, 22.2], [5.686, 6.976, 22.205], [3.099, 5.226, 23.3], [3.098, 1.728, 23.303], [4.248, 6.976, 23.728], [7.413, 5.152, 19.552], [3.1, 8.726, 23.302], [7.092, 1.727, 21.722], [7.055, -0.022, 23.675], [2.199, 4.652, 16.592], [4.127, 8.326, 15.369], [2.126, 5.689, 15.032], [0.38, 8.707, 16.163], [10.143, 5.164, 14.568], [4.498, 6.916, 18.95], [3.904, 8.413, 18.284], [8.445, 6.894, 19.795], [8.772, 1.781, 17.904], [3.223, 4.658, 13.198], [2.397, 9.751, 12.443], [2.313, 1.28, 15.526], [8.153, 0.962, 15.491], [7.452, 6.663, 16.037], [0.493, 3.624, 16.422]]}, "run_times": ["melt and quench of 2 cells with the learned potential PET-MAD, 64 runs (158 atoms): 2,006 to 5,754 s each on 4 vCPUs (AMD EPYC, Intel Xeon).", "r²SCAN relaxation, 123 runs (158 atoms): 98 to 1,261 s each on 16 vCPUs (AMD EPYC, Intel Xeon).", "HSE06 single point, 4 runs (158 atoms): 378 to 661 s each on 16 vCPUs (AMD EPYC, Intel Xeon)."]}